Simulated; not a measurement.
{"formula": "Tl4PbTe3", "space_group": "I4/mcm", "property": "the band gap in LAK, TASK, mTASK or HLE17, semilocal stand-ins for a hybrid", "method": {"name": "a meta-GGA made for gaps, starting from the crystal as relaxed in r²SCAN+rVV10", "program": "VASP 6.6.1", "settings": {"functional": "mTASK"}, "run_in": "mTASK", "in_general": "Each meta-GGA is self-consistent on the ground state's structure and magnetic order, without spin–orbit coupling. Against measured gaps, our mean signed errors for s–p semiconductors and for insulators over 4.5 eV were: TASK +0.1 and −0.5 eV, mTASK +0.4 and +0.5, LAK −0.2 and −2.4, HLE17 −0.3 and −1.7, and r²SCAN −0.6 and −2.5. All were low for oxides with empty d shells, and TASK averaged −0.7 in oxides and fluorides. VASP gives the levels, and our own scripts find the band edges. Any check in GPAW calls Libxc through a wrapper of our own for LAK and HLE17, and makes some of its PAW files afresh.", "caveats": ["With Tl, Pb or Bi, mTASK's gaps lay 1.0 eV over the measured ones on average in our six tests, partly for want of spin–orbit coupling."]}, "notes": ["With Tl, Pb or Bi, mTASK's gaps lay 1.0 eV over the measured ones on average in our six tests, partly for want of spin–orbit coupling."], "values": {"band_gap_in_mTASK_in_eV": 1.05, "excess_of_the_least_direct_gap_over_the_band_gap_in_mTASK_in_eV": 0}, "structure": {"cell": {"a": 8.87, "c": 13.137}, "sites": [["Tl", "16l", 0.146, 0.646, 0.1605], ["Pb", "4c", 0, 0, 0], ["Te", "4a", 0, 0, 0.25], ["Te", "8h", 0.3356, 0.8356, 0]], "relaxed_in": "r²SCAN+rVV10", "starting_structure": "a measured one from the Crystallography Open Database"}, "notes_on_the_results": {"notes": ["Band gap in mTASK, by VASP, on the structure that r²SCAN+rVV10 gave: 1.05 eV, direct, at Γ.", "Band gap in r²SCAN+rVV10 itself, by our DFT code in the ground state: 0.36 eV, direct, at Γ."]}, "run_times": {"this_calculation": ["VASP, mTASK ground state and band-edge search (16 atoms, 75 k-points): 15 min on 16 vCPUs (AMD EPYC)."]}}